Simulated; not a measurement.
{"formula": "ScOs2", "space_group": "P6_3/mmc", "property": "relaxed structure and ground state", "method": {"name": "PBE", "program": "VASP 6.6.1", "in_general": "The crystal is relaxed with density functional theory in VASP, a plane-wave PAW code, using PBE, a GGA functional, with spin. DFT starts from a learned potential's guess (PET-MAD or PET-OMat) where that lies near the starting structure, and from the starting structure too where the guess goes far. A few collinear magnetic orders are tried wherever a moment survives, and the relaxation keeps the starting symmetry unless such an order lowers it. All this is at 0 K, for perfectly ordered crystals, without zero-point energy, spin–orbit coupling, a Hubbard U or long-range dispersion forces. VASP gives the energies, forces and stresses, and our own optimiser moves the atoms and the cell, with the stress corrected for the finite cutoff."}, "structure": {"cell": {"a": 5.219, "c": 8.531}, "sites": [["Sc", "4f", "1/3", "2/3", 0.0672], ["Os", "2a", 0, 0, 0], ["Os", "6h", 0.8265, 0.653, 0.25]], "relaxed_in": "PBE", "starting_structure": "a calculated one from the Materials Project", "before_relaxation": {"space_group": "P6_3/mmc", "cell": {"a": 5.177, "c": 8.597}, "sites": [["Sc", "4f", "1/3", "2/3", 0.067], ["Os", "2a", 0, 0, 0], ["Os", "6h", 0.8272, 0.6544, 0.25]]}}, "values": {"volume_Å3_per_atom": 16.77, "density_g_per_cm3": 14.04, "formation_energy_eV_per_atom": -0.382, "band_gap_eV": 0.0, "magnetic_order": "none"}, "notes_on_the_results": {"notes": ["Relaxed ScOs₂: space group P6_3/mmc, 12 atoms in the primitive cell, 16.77 Å³ per atom, 14.04 g/cm³", "Neighbours: Sc has 12 Os (6 at 3.04 and 6 at 3.07 Å) and 4 Sc (1 at 3.12 and 3 at 3.22 Å). Os1 has 6 Os at 2.65 Å and 6 Sc at 3.07 Å [icosahedron]. Os2 has 6 Os (2 at 2.50, 2 at 2.65 and 2 at 2.72 Å) and 6 Sc (4 at 3.04 and 2 at 3.07 Å) [icosahedron].", "Formation energy: −0.382 eV per atom, from hcp Sc (space group P6_3/mmc) and hcp Os (space group P6_3/mmc).", "Magnetism: no moments. No lower state came from starting with parallel or opposed spins.", "Band gap (PBE): none, so it is a metal. The density of states at the Fermi level, averaged over about 0.1 eV, is 0.97 per eV per atom."]}, "run_times": {"this_calculation": ["VASP, PBE single point, 10 runs (12 atoms): from 46 s (144 k-points, light settings) to 4.4 min (144 k-points, spin-polarised, light settings) on 16 vCPUs, summing to 21 min.", "The learned potential PET-OMat, finite-difference Hessian to precondition DFT's relaxation, 2 runs (12 atoms): 9 to 11 s each on 4 vCPUs (AMD EPYC).", "VASP, PBE relaxation, 2 runs (12 atoms, 3 steps): 2.1 min (144 k-points) and 4.4 min (320 k-points) on 16 vCPUs.", "VASP, PBE single point with band energies (12 atoms, 320 k-points, bands at 74 k-points): 3.3 min on 16 vCPUs (Intel Xeon).", "Together these used 8.2 vCPU-hours."]}}